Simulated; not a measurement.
{"formula": "AgTe", "space_group": "Pnma", "property": "the band gap in LAK, TASK, mTASK or HLE17, semilocal stand-ins for a hybrid", "method": {"name": "a meta-GGA made for gaps, starting from the crystal as relaxed in r²SCAN+rVV10", "program": "VASP 6.6.1", "settings": {"functional": "TASK"}, "run_in": "TASK", "in_general": "Each meta-GGA is self-consistent on the ground state's structure and magnetic order, without spin–orbit coupling. Against measured gaps, our mean signed errors for s–p semiconductors and for insulators over 4.5 eV were: TASK +0.1 and −0.5 eV, mTASK +0.4 and +0.5, LAK −0.2 and −2.4, HLE17 −0.3 and −1.7, and r²SCAN −0.6 and −2.5. All were low for oxides with empty d shells, and TASK averaged −0.7 in oxides and fluorides. VASP gives the levels, and our own scripts find the band edges. Any check in GPAW calls Libxc through a wrapper of our own for LAK and HLE17, and makes some of its PAW files afresh."}, "structure": {"cell": {"a": 19.889, "b": 8.942, "c": 4.656}, "sites": [["Ag", "4c", 0.0579, 0.25, 0.2106], ["Ag", "4c", 0.3457, 0.25, 0.2152], ["Ag", "8d", 0.0688, 0.0039, 0.6088], ["Te", "4c", 0.2402, 0.25, 0.8106], ["Te", "4c", 0.4747, 0.25, 0.7989], ["Te", "8d", 0.1586, 0.0227, 0.069]], "relaxed_in": "r²SCAN+rVV10", "starting_structure": "a measured one from the Crystallography Open Database"}, "values": {"band_gap_in_TASK_in_eV": 0.75, "excess_of_the_least_direct_gap_over_the_band_gap_in_TASK_in_eV": 0.01}, "notes_on_the_results": {"notes": ["Band gap in TASK, by VASP, on the structure that r²SCAN+rVV10 gave: 0.75 eV, indirect, from a point near k = (0, 0, 0.08) to Γ. At their nearest, the two edges' k-points lie 0.11 Å⁻¹ apart. The least direct gap is 0.76 eV, at Γ. Here k is in the reciprocal axes of the conventional cell.", "Band gap in r²SCAN+rVV10 itself, by our DFT code in the ground state: 0.54 eV, indirect, from a point near k = (0, 0, 0.11) to Γ."]}, "run_times": {"this_calculation": ["VASP, TASK ground state and band-edge search (32 atoms, 30 k-points): 55 min on 16 vCPUs (Intel Xeon)."]}}